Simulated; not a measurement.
{"formula": "FeGe", "space_group": "P2_12_12_1", "property": "relaxed structure and ground state", "method": {"name": "B3LYP", "program": "dft", "in_general": "The crystal is relaxed with density functional theory in a plane-wave PAW code, using B3LYP, a hybrid functional that was fitted to molecules, with a fifth of exact exchange, with spin. DFT starts from a learned potential's guess (PET-MAD or PET-OMat) where that lies near the starting structure, and from the starting structure too where the guess goes far. A few collinear magnetic orders are tried wherever a moment survives, and the relaxation keeps the starting symmetry unless such an order lowers it. All this is at 0 K, for perfectly ordered crystals, without zero-point energy, spin–orbit coupling, a Hubbard U or long-range dispersion forces. Here r²SCAN relaxes each crystal first and searches its magnetic orders. B3LYP then relaxes it again on a coarser k-mesh, and its energy is corrected to the usual mesh by the change that r²SCAN shows between the two. In HSE06, where we tested it, that leaves an error of about 2 meV per atom in an insulator, and up to 20 in a metal. Where both functionals give a crystal no moments and a gap of over 0.15 eV, and r²SCAN shows that the coarser mesh displaces its structure, that is corrected in the same way.", "caveats": ["In a magnetic alloy or element, B3LYP has several states of the d orbitals, and one of lower symmetry may lie below this one. In our tests in HSE06 one did in four of eight such metals, by 0.04 to 0.21 eV per atom. Opposed spins can themselves lower the symmetry and reach such a state, so the difference between the two orders may be off by as much."]}, "notes": ["In a magnetic alloy or element, B3LYP has several states of the d orbitals, and one of lower symmetry may lie below this one. In our tests in HSE06 one did in four of eight such metals, by 0.04 to 0.21 eV per atom. Opposed spins can themselves lower the symmetry and reach such a state, so the difference between the two orders may be off by as much.", "B3LYP began from r²SCAN's result, and ran on a coarser k-mesh. Its energy is corrected to the usual mesh by the change that r²SCAN shows between the two, which in a metal leaves it uncertain by 5 to 20 meV per atom."], "structure": {"cell": {"a": 4.799, "b": 4.879, "c": 4.969}, "sites": [["Fe", "4a", 0.1159, 0.1361, 0.1004], ["Ge", "4a", 0.0855, 0.6126, 0.9173]], "relaxed_in": "B3LYP", "starting_structure": "a measured one from the Crystallography Open Database", "before_relaxation": {"space_group": "P2_13", "cell": {"a": 4.689}, "sites": [["Fe", "4a", 0.115, 0.115, 0.115], ["Ge", "4a", 0.408, 0.408, 0.408]]}}, "values": {"volume_Å3_per_atom": 14.55, "density_g_per_cm3": 7.33, "formation_energy_eV_per_atom": 0.262, "band_gap_eV": 0.0, "magnetic_order": "antiferromagnetic", "net_spin_moment_μB_per_formula_unit": 0.0, "largest_atomic_spin_moment_μB": 2.75}, "measured": ["Measured at an unlisted temperature, in space group P2_13: a = 4.689 Å (Lebech et al., Journal of Physics: Condensed Matter 1, 6105, 1989; COD 1524803). The relaxed volume is 12.8% larger. The relaxed crystal is less symmetric than the measured one: its cell's shape differs by strains of up to 1.8%, and its atoms are displaced by up to 0.12 Å."], "notes_on_the_results": {"notes": ["Relaxed FeGe: space group P2_12_12_1, 8 atoms in the primitive cell, 14.55 Å³ per atom, 7.33 g/cm³", "The crystal began in space group P2_13 with 8 atoms in the primitive cell, and lost some of that symmetry.", "Neighbours: Fe has 7 Ge at 2.46 to 2.82 Å and 6 Fe (2 at 2.83, 2 at 3.07 and 2 at 3.10 Å). Ge has 7 Fe at 2.46 to 2.82 Å and 2 Ge at 2.87 Å.", "Formation energy: 0.262 eV per atom, from ferromagnetic bcc Fe (space group Im-3m) and Ge (space group Fd-3m).", "Magnetism: undecided, since B3LYP can't rank its best parallel and opposed orders. The results here are for the one that is antiferromagnetic, with no net moment. Spins are parallel out to 2.83 Å, and opposed in all of the Fe–Fe pairs at 3.07 Å and in all at 3.10 Å. The spins form alternating (100) layers, 1.1 to 1.3 Å apart. The moments within atomic spheres, whose radii are about 0.4 of each atom's shortest bond and so grow with it, are Fe ±2.75 μB. r²SCAN searched the magnetic orders from 15 collinear starts, and its best with opposed spins was then relaxed in B3LYP, as were parallel spins. In B3LYP it lies 35 meV per Fe below them, give or take 40 on these k-meshes, which is too little to rank them. The order that can't be ranked against this one has a net moment. In r²SCAN itself, the best order with opposed spins lies 16.3 meV per Fe below parallel spins.", "r²SCAN had relaxed the crystal to 13.16 Å³ per atom.", "Band gap (B3LYP): none, so it is a metal."]}, "run_times": {"this_calculation": ["r²SCAN single point, 11 runs (8 atoms): from 6 s (108 k-points, spin-polarised) to 35 s (250 k-points, spin-polarised, light settings) on 4 vCPUs, summing to 2.8 min.", "r²SCAN single point, 16 runs (spin-polarised): from 10 s (8 atoms, 432 k-points, light settings) to 42 s (16 atoms, 432 k-points) on 16 vCPUs, summing to 5.4 min.", "r²SCAN relaxation, 5 runs (spin-polarised): from 13 s (8 atoms, 432 k-points, 7 steps) to 70 s (16 atoms, 180 k-points, 8 steps) on 16 vCPUs (AMD EPYC), summing to 3.5 min.", "B3LYP single point, 6 runs (8 atoms, 108 k-points, spin-polarised): 95 s to 14 min each on 16 vCPUs (AMD EPYC), summing to 35 min.", "B3LYP relaxation, 2 runs (8 atoms, 108 k-points, spin-polarised): 16 min (8 steps) and 17 min (5 steps) on 16 vCPUs (AMD EPYC).", "Together these used 21 vCPU-hours."]}}